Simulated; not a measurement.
{"formula": "KB5O6(OH)4·2H2O", "space_group": "Aea2", "property": "dielectric response", "method": {"name": "r²SCAN perturbation theory for the field, and r²SCAN+rVV10 finite displacements for the vibrations, at 0 K", "program": "dft"}, "notes": ["Harmonic stretches of bonds to H lie several per cent above the real ones.", "Any group that turns in the real crystal, and would add to the static permittivity, is held here in one orientation.", "The indices and the reflectance, at normal incidence, hold well below the gap and above the vibrations, and the polarisability is by Clausius and Mossotti's relation. A single permittivity is a mean over directions, and the single index and the reflectance follow from the mean electronic permittivity. The principal indices are listed lowest first, and the birefringence is their spread.", "Tensors have x along a and y in the plane of a and b, and a Born tensor is that of the atom at its site's listed position, with a row for each direction of the field. An element's sites are numbered in the structure's order.", "The listed frequencies are harmonic, at Γ and transverse, with each degenerate set given once. Stability away from Γ wasn't calculated.", "The static permittivity is for a cell that keeps its shape, so it leaves out any part from a piezoelectric strain.", "The remaining notes are on the crystal's structure and ground state.", "The gap in r²SCAN+rVV10 is typically 20 to 30% too narrow, by our tests."], "caution": "The crystal's structure or ground state is in some doubt; see the notes after the results.", "structure": {"cell": {"a": 10.951, "b": 11.071, "c": 8.826}, "sites": [["K", "4a", 0, 0, -0.0017], ["H", "8b", 0.0119, 0.2427, 0.2699], ["H", "8b", 0.0237, 0.3566, 0.1639], ["H", "8b", 0.1609, 0.1721, 0.7295], ["H", "8b", 0.251, 0.3147, 0.1442], ["B", "4a", 0, 0, 0.4025], ["B", "8b", 0.1909, 0.0949, 0.3071], ["B", "8b", 0.2067, 0.4454, 0.9996], ["O", "8b", 0.0145, 0.1736, 0.7571], ["O", "8b", 0.0672, 0.0855, 0.3051], ["O", "8b", 0.0836, 0.4305, 1.0003], ["O", "8b", 0.215, 0.3851, 0.5917], ["O", "8b", 0.2379, 0.0268, 0.9031], ["O", "8b", 0.2486, 0.1742, 0.2135]], "relaxed_in": "r²SCAN+rVV10", "starting_structure": "a calculated one from the Materials Project"}, "values": {"static_permittivity": 4.16, "electronic_permittivity": 2.15, "ionic_permittivity": 2.01, "refractive_index": 1.47, "principal_refractive_indices": [1.442, 1.453, 1.503], "birefringence": 0.062, "reflectance_below_the_gap": 0.036, "electronic_polarisability_Å3_per_formula_unit": 17.7, "static_permittivity_tensor": [[4.13, 0, 0], [0, 4.5, 0], [0, 0, 3.87]], "electronic_permittivity_tensor": [[2.26, 0, 0], [0, 2.11, 0], [0, 0, 2.08]], "born_charges_e": [{"site": "K", "mean": 1.18, "tensor": [[1.34, -0.03, 0], [-0.01, 1.0, 0], [0, 0, 1.21]]}, {"site": "H1", "mean": 0.54, "tensor": [[0.39, -0.23, 0.1], [-0.17, 0.91, -0.16], [0.09, -0.21, 0.31]]}, {"site": "H2", "mean": 0.57, "tensor": [[0.43, 0.2, -0.25], [0.18, 0.48, -0.37], [-0.22, -0.33, 0.8]]}, {"site": "H3", "mean": 0.72, "tensor": [[1.52, -0.06, -0.11], [-0.15, 0.34, 0.01], [0.03, 0, 0.31]]}, {"site": "H4", "mean": 0.69, "tensor": [[0.3, 0, 0.01], [0.09, 1.19, -0.43], [-0.06, -0.46, 0.57]]}, {"site": "B1", "mean": 2.36, "tensor": [[2.9, 0.15, 0], [0.16, 2.04, 0], [0, 0, 2.15]]}, {"site": "B2", "mean": 2.02, "tensor": [[2.54, 0.3, -0.22], [0.2, 1.72, -0.93], [-0.06, -0.88, 1.8]]}, {"site": "B3", "mean": 1.98, "tensor": [[2.51, 0, 0.26], [-0.04, 1.61, -0.89], [0.22, -0.92, 1.81]]}, {"site": "O1", "mean": -1.07, "tensor": [[-1.29, 0.01, 0.03], [0.02, -1.03, -0.24], [-0.05, -0.23, -0.9]]}, {"site": "O2", "mean": -1.55, "tensor": [[-2.15, -0.32, 0.26], [-0.27, -1.37, 0.42], [0.21, 0.44, -1.13]]}, {"site": "O3", "mean": -1.52, "tensor": [[-2.24, 0.11, -0.25], [0.08, -1.04, 0.47], [-0.22, 0.46, -1.28]]}, {"site": "O4", "mean": -1.29, "tensor": [[-1.16, -0.23, 0.37], [-0.19, -1.42, 0.6], [0.32, 0.55, -1.3]]}, {"site": "O5", "mean": -1.42, "tensor": [[-1.31, 0.02, 0.05], [-0.03, -1.39, 0.91], [0.1, 0.92, -1.56]]}, {"site": "O6", "mean": -1.43, "tensor": [[-1.67, -0.39, 0.33], [-0.43, -1.51, 0.53], [0.34, 0.59, -1.11]]}], "infrared_active_frequencies_cm-1": [42, 60, 60, 72, 73, 82, 93, 95, 95, 98, 116, 117, 122, 122, 138, 143, 152, 153, 159, 159, 163, 168, 172, 175, 176, 182, 218, 252, 254, 319, 355, 362, 371, 372, 381, 384, 395, 459, 460, 460, 519, 520, 569, 575, 576, 591, 604, 606, 625, 632, 654, 659, 673, 675, 691, 725, 728, 734, 742, 742, 753, 757, 760, 767, 786, 795, 803, 811, 814, 929, 934, 935, 938, 1029, 1036, 1037, 1042, 1054, 1076, 1085, 1094, 1142, 1144, 1154, 1298, 1299, 1303, 1381, 1381, 1386, 1395, 1397, 1398, 1444, 1445, 1446, 1472, 1472, 1502, 1650, 1653, 1660, 2988, 2995, 3035, 3396, 3397, 3403, 3426, 3426, 3428, 3519, 3519, 3521], "permittivity_that_each_adds": [0.03, 0.01, 0.21, 0.08, 0.08, 0.02, 0.0, 0.02, 0.07, 0.0, 0.16, 0.03, 0.01, 0.0, 0.0, 0.0, 0.01, 0.01, 0.04, 0.02, 0.0, 0.0, 0.18, 0.02, 0.04, 0.08, 0.0, 0.0, 0.04, 0.0, 0.0, 0.0, 0.0, 0.0, 0.03, 0.0, 0.0, 0.01, 0.01, 0.0, 0.01, 0.0, 0.0, 0.02, 0.0, 0.0, 0.0, 0.01, 0.02, 0.0, 0.0, 0.0, 0.03, 0.01, 0.01, 0.01, 0.02, 0.0, 0.01, 0.0, 0.01, 0.0, 0.0, 0.0, 0.03, 0.0, 0.01, 0.03, 0.0, 0.04, 0.0, 0.04, 0.01, 0.03, 0.01, 0.0, 0.03, 0.01, 0.01, 0.0, 0.01, 0.01, 0.04, 0.02, 0.02, 0.02, 0.01, 0.02, 0.03, 0.02, 0.03, 0.02, 0.0, 0.0, 0.04, 0.0, 0.0, 0.01, 0.0, 0.0, 0.0, 0.0, 0.03, 0.0, 0.0, 0.01, 0.0, 0.0, 0.01, 0.01, 0.0, 0.0, 0.01, 0.0], "other_optical_frequencies_cm-1": [53, 74, 101, 109, 129, 140, 176, 185, 194, 231, 290, 355, 367, 401, 463, 566, 583, 623, 645, 692, 723, 756, 766, 819, 930, 940, 1037, 1071, 1154, 1308, 1388, 1414, 1465, 1550, 1661, 3036, 3403, 3436, 3523], "highest_polar_longitudinal_frequency_cm-1": 3557}, "measured": ["Measured: refractive index 1.436 (santite, at 589 nm, single value given for orthorhombic crystal).", "Measured: static permittivity 5.5 (orthorhombic, along x, clamped).", "Measured: static permittivity 4.6 (orthorhombic, single crystal, along Y, eps22, constant strain).", "Measured: static permittivity 4.6 (orthorhombic, single crystal, along axis 2, clamped)."], "ground_state": {"method": "r²SCAN+rVV10", "program": "dft", "energy_above_hull_meV_per_atom": 6, "magnetic_order": "none"}, "notes_on_the_results": {"notes": ["Light that passes straight through the layers has indices of 1.442 and 1.503, which differ by 0.062.", "For a field straight across the layers the static permittivity is 4.50. Of the 2.01 that the ions add to the mean permittivity, 0.21 comes from the vibration at 60 cm⁻¹ (kinetic energy 61% O, 24% K and 13% B) and 0.18 from that at 172 cm⁻¹ (58% K and 37% O). The polar vibrations' mean frequency, weighted by what each adds and taken over inverse squares, is 123 cm⁻¹. That leaves out those under 60 cm⁻¹, which together add only 0.04.", "The lowest optical vibration's kinetic energy is 61% O, 20% K and 17% B, and the highest one's 94% H.", "The remaining notes are on the crystal's structure and ground state.", "Learned potentials relaxed some other structures of this formula and put them higher, and DFT didn't calculate them, so one may still be lower."], "on_the_method": {"known_error": "In our tests against measurements, in r²SCAN, electronic permittivities of main-group and closed-shell compounds were typically 4% too high (65 crystals), and static ones under 20 were 4% off (85, mostly measured at room temperature), but no tested crystal was molecular or hydrogen-bonded."}}, "run_times": {"this_property": ["r²SCAN+rVV10 finite-difference Γ-point phonons with their ground state (52 atoms, 24 k-points): 14 min on 16 vCPUs (Intel Xeon).", "r²SCAN DFPT permittivity and Born charges with their ground state (52 atoms, 24 k-points, further k-points of its own for the field's response): 25 s on 16 vCPUs (AMD EPYC).", "Together these used 4.0 vCPU-hours."]}}